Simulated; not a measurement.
{"material": "amorphous As₂₂Si₁₆Se₆₂", "family": "selector and phase-change alloys", "design": {"base": "Se", "second": "Si", "second_percent": 16, "third": "As", "third_percent": 22, "fourth": null, "fourth_percent": 0}, "nominal_atomic_percent": {"As": 22.0, "Se": 62.0, "Si": 16.0}, "method": "One cell of this glass, which learned potentials quenched from the melt and DFT then relaxed. One cell's values scatter about the glass's. The melts were cooled under a load, which was chosen to bring six trial glasses near their measured densities. So fast a quench leaves more disorder than a real glass has, and the composition may really crystallise or unmix. VASP then calculated the cells in r²SCAN+rVV10 at one k-point, without spin. A cell counts as relaxed if no force is over 0.15 eV/Å. A learned potential proposes how the ions follow a strain or a field, and directions in which it slides are pinned. That can leave one cell's modulus a fifth too high. The moduli are Voigt's averages, an upper bound. Neighbours are counted within 0.4 Å of the sum of their covalent radii but not across four-membered rings, and their means are over the atoms. The mean bond length averages each kind of bond's median. The formation energy is from the elements' crystals and molecules, whose runs had their own cutoff and k-meshes, with no correction. The electrons' responses are plain r²SCAN's. The spectrum is of independent electrons on a finer mesh, with the empty bands raised by HSE06's shift. Tauc's line is fitted where α is 100,000 to 400,000 per cm. The index is at 1550 nm, from that spectrum alone. The index leaves out the defects' absorption, below the Tauc gap or under 0.25 eV in r²SCAN. A nearly gapless cell's index can be a fifth from the others'.", "check_against_measurements": {"summary": "Against measurements on chalcogenide films and glasses, this method's mean error, and its root-mean-square error in a change, were: density 3% low and 4% (32 cases, and 1 with no value); Young's modulus 14% low and 20% (32 cases); index 7% high and 11% (18 cases); dielectric constant κ 4% high and 24% (8 cases, and 2 with no value); Tauc gap 22% low and 29% (27 cases). Over amorphous materials of all sorts, they were 1% high and 2% for 50 bond lengths, and 1% high and 13% for 53 coordination numbers. Between like materials the Tauc gap did no better than predicting no change. There were too few cases to judge dielectric constant κ. No formation energy or thermal conductivity was compared.", "properties": {"density": {"bar": "met", "least_change_taken_as_resolved": "10%"}, "Young's modulus": {"bar": "missed, with an error in a change of 20%, against a bar of 13% and 44% for predicting no change", "least_change_taken_as_resolved": "22%"}, "refractive index": {"bar": "missed, with an error in a change of 11%, against a bar of 3.5% and 22% for predicting no change", "least_change_taken_as_resolved": "13%"}, "mean bond length": {"bar": "missed, with an error in a change of 2.7% among films, against a bar of 2% and 22% for predicting no change", "least_change_taken_as_resolved": "4%"}, "mean coordination number": {"bar": "missed, with an error in a change of 13% (15% among films), against a bar of 10% and 69% for predicting no change", "least_change_taken_as_resolved": "17%"}}, "failed": {"Tauc gap, between like materials": "an error in a change of 29%, against a bar of 9% and 24% for predicting no change"}}, "atoms_in_the_cell": {"As": 22, "Se": 62, "Si": 16}, "density_g_per_cm3": 3.772, "youngs_modulus_gpa": 13.021, "mean_coordination": 2.54, "mean_bond_length_angstrom": 2.36, "formation_energy_ev_per_atom": -0.218, "static_dielectric_constant": 7.82, "refractive_index": 2.411, "tauc_gap_ev": 1.979, "bulk_modulus_gpa": 10.528, "shear_modulus_gpa": 5.032, "electronic_dielectric_constant": 5.588, "hse06_gap_between_levels_at_gamma_ev": 1.421, "failures": [], "structure_from_the_learned_potential": {"cubic_cell_side_angstrom": 14.476, "positions_angstrom": {"As": [[1.703, 12.707, 8.642], [14.134, 6.029, 4.235], [9.2, 11.526, 4.348], [1.772, 8.848, 3.05], [9.887, 7.303, 0.405], [1.67, 0.169, 2.423], [13.251, 13.253, 10.431], [6.018, 8.361, 5.027], [12.105, 1.034, 2.242], [12.011, 2.593, 4.197], [7.748, 1.978, 10.869], [9.88, 0.334, 5.462], [14.268, 11.438, 13.324], [1.374, 8.026, 10.153], [1.031, 8.35, 6.496], [0.184, 0.301, 13.399], [6.802, 2.338, 14.361], [13.018, 6.053, 14.31], [0.181, 12.791, 5.761], [8.155, 10.416, 0.916], [2.599, 12.569, 5.042], [3.669, 2.858, 9.594]], "Se": [[6.235, 10.686, 5.747], [11.107, 6.587, 12.927], [3.864, 7.051, 0.476], [4.483, 4.069, 4.254], [2.75, 9.384, 5.208], [3.344, 13.65, 0.971], [3.601, 12.532, 7.196], [7.628, 13.19, 3.511], [0.183, 11.147, 7.532], [5.986, 7.567, 7.301], [2.742, 8.448, 8.308], [11.321, 13.63, 9.03], [14.416, 2.706, 4.284], [4.669, 1.842, 13.187], [9.17, 5.883, 7.798], [6.335, 3.986, 7.605], [12.5, 11.347, 11.694], [3.293, 7.728, 11.509], [13.553, 13.19, 0.387], [5.737, 12.975, 12.12], [2.782, 2.896, 7.325], [10.158, 9.633, 14.362], [5.711, 10.341, 9.604], [2.114, 4.609, 13.233], [9.392, 0.551, 11.97], [0.814, 5.558, 2.116], [6.733, 9.21, 13.763], [5.862, 0.996, 5.942], [9.045, 11.335, 11.144], [6.465, 4.368, 1.13], [13.018, 2.798, 0.787], [4.423, 0.612, 9.605], [0.969, 11.01, 2.274], [12.216, 0.762, 5.727], [11.529, 7.692, 5.949], [14.034, 8.458, 3.874], [12.863, 0.677, 11.853], [9.336, 1.754, 7.386], [8.193, 3.453, 4.307], [0.151, 7.913, 13.543], [0.501, 14.442, 7.482], [12.283, 7.354, 9.56], [1.49, 2.136, 10.557], [7.631, 13.632, 8.943], [12.558, 4.314, 7.757], [10.957, 12.312, 2.814], [1.431, 5.999, 5.848], [9.929, 12.59, 6.371], [9.841, 1.169, 1.416], [3.129, 10.5, 13.622], [1.17, 5.541, 9.513], [11.892, 6.962, 1.731], [7.707, 3.74, 12.393], [2.79, 0.44, 4.518], [8.295, 7.701, 4.443], [1.334, 12.975, 12.237], [4.688, 10.326, 2.26], [2.299, 2.331, 1.542], [5.927, 1.072, 2.229], [13.095, 4.237, 11.586], [8.439, 12.615, 14.425], [9.079, 9.601, 7.825]], "Si": [[7.527, 2.522, 6.287], [9.229, 13.475, 1.904], [4.665, 9.216, 0.245], [4.777, 2.988, 6.248], [11.388, 6.281, 7.72], [9.466, 13.444, 10.331], [2.195, 6.932, 13.367], [6.795, 9.659, 7.715], [2.946, 11.458, 1.222], [5.718, 0.733, 11.508], [6.253, 3.099, 3.051], [6.991, 12.05, 10.445], [9.283, 7.755, 6.473], [0.347, 3.32, 2.129], [0.894, 4.128, 11.394], [13.309, 5.354, 9.614]]}}, "structure_relaxed_by_dft": {"cubic_cell_side_angstrom": 14.547, "positions_angstrom": {"As": [[1.771, 12.77, 8.712], [14.211, 6.058, 4.228], [9.361, 11.572, 4.406], [1.794, 8.929, 3.071], [9.984, 7.345, 0.389], [1.634, 0.206, 2.449], [13.315, 13.414, 10.569], [6.143, 8.431, 4.966], [12.193, 1.115, 2.329], [12.054, 2.717, 4.246], [7.677, 1.924, 10.893], [10.004, 0.334, 5.5], [14.283, 11.555, 13.414], [1.442, 8.058, 10.152], [1.076, 8.386, 6.513], [0.128, 0.371, 13.524], [6.797, 2.295, 14.391], [13.128, 6.112, 14.352], [0.116, 12.736, 5.893], [8.136, 10.513, 0.932], [2.535, 12.581, 5.07], [3.665, 2.827, 9.65]], "Se": [[6.334, 10.739, 5.728], [11.198, 6.643, 12.986], [3.885, 7.141, 0.432], [4.474, 3.953, 4.29], [2.799, 9.464, 5.231], [3.304, 13.749, 0.977], [3.617, 12.562, 7.185], [7.747, 13.22, 3.568], [0.227, 11.153, 7.719], [6.069, 7.623, 7.245], [2.826, 8.426, 8.294], [11.393, 13.704, 9.122], [14.473, 2.863, 4.306], [4.628, 1.726, 13.28], [9.237, 5.904, 7.762], [6.348, 3.944, 7.649], [12.534, 11.46, 11.759], [3.341, 7.787, 11.538], [13.535, 13.299, 0.399], [5.745, 12.978, 12.138], [2.784, 2.849, 7.381], [10.149, 9.699, 14.466], [5.767, 10.419, 9.569], [2.214, 4.665, 13.255], [9.361, 0.564, 12.04], [0.79, 5.636, 2.077], [6.725, 9.321, 13.846], [5.884, 0.93, 6.012], [9.09, 11.401, 11.167], [6.411, 4.266, 1.174], [13.049, 2.863, 0.806], [4.371, 0.562, 9.676], [0.949, 11.068, 2.28], [12.326, 0.859, 5.752], [11.628, 7.721, 5.984], [14.133, 8.496, 3.926], [12.862, 0.759, 11.981], [9.365, 1.724, 7.42], [8.196, 3.389, 4.335], [0.184, 7.947, 13.542], [0.492, 14.453, 7.533], [12.416, 7.371, 9.547], [1.481, 2.161, 10.625], [7.676, 13.729, 8.99], [12.606, 4.286, 7.821], [11.058, 12.351, 2.807], [1.422, 6.022, 5.866], [10.137, 12.672, 6.405], [9.929, 1.183, 1.482], [3.124, 10.618, 13.683], [1.217, 5.539, 9.553], [12.005, 7.067, 1.691], [7.541, 3.713, 12.422], [2.667, 0.416, 4.592], [8.426, 7.769, 4.419], [1.253, 13.113, 12.32], [4.653, 10.404, 2.26], [2.285, 2.373, 1.574], [5.962, 0.941, 2.296], [13.212, 4.325, 11.665], [8.528, 12.718, 14.509], [9.162, 9.629, 7.859]], "Si": [[7.54, 2.473, 6.326], [9.329, 13.546, 1.936], [4.644, 9.321, 0.229], [4.788, 2.923, 6.301], [11.468, 6.276, 7.738], [9.514, 13.535, 10.397], [2.228, 6.992, 13.387], [6.876, 9.709, 7.707], [2.917, 11.561, 1.22], [5.684, 0.674, 11.574], [6.255, 2.97, 3.091], [7.043, 12.111, 10.461], [9.377, 7.805, 6.472], [0.327, 3.385, 2.114], [0.936, 4.181, 11.459], [13.416, 5.363, 9.642]]}}, "run_times": ["melt and quench on a learned NEP in LAMMPS, and an anneal on PET-MAD-S 1.6, 6 runs (100 atoms): 1,265 to 1,432 s each on 4 vCPUs (AMD EPYC).", "r²SCAN+rVV10 relaxation in VASP, 6 runs (100 atoms): 273 to 2,857 s each on 16 vCPUs (AMD EPYC, Intel Xeon).", "r²SCAN response to a field in VASP, 3 runs (100 atoms): 1,669 to 1,884 s each on 16 vCPUs (AMD EPYC).", "r²SCAN+rVV10 force constants in VASP, 3 runs (100 atoms): 470 to 901 s each on 16 vCPUs (AMD EPYC, Intel Xeon).", "r²SCAN+rVV10 elastic constants in VASP, 6 runs (100 atoms): 766 to 1,666 s each on 16 vCPUs (AMD EPYC, Intel Xeon).", "HSE06 levels in VASP, 4 runs (100 atoms): 201 to 1,102 s each on 16 vCPUs (AMD EPYC, Intel Xeon).", "r²SCAN optical spectrum in VASP, 4 runs (100 atoms): 432 to 964 s each on 16 vCPUs (AMD EPYC, Intel Xeon).", "r²SCAN response to a field in VASP, with no result: 131 s on 16 vCPUs (AMD EPYC)."]}